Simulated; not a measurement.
{"formula": "BaPd2In", "space_group": "P6_3/mmc", "property": "relaxed structure and formation energy", "method": {"name": "r²SCAN", "program": "dft", "known_error": "On alloys and other crystals with few anions or none in our tests, it missed measured formation enthalpies by 0.05 eV per atom and volumes by 1.5% on average. Its competing phases and elements may have used any of our builds. Put on one zero, their energies agreed within 0.13 meV per atom in nine of ten, but about one magnetic run in fifty ended in another state."}, "notes": ["A learned potential took the relaxation's first steps, and DFT finished it. No distortion of lower symmetry was looked for, except any that an order of spins or orbitals brings, so the crystal may be unstable against one.", "The hull is built from a list of measured and predicted phases of these elements, in the same method. Most of those were relaxed by a learned potential and then loosely by DFT, which in a few left the potential's cell as it was.", "In our tests the cohesive energies of 22 transition metals missed by 0.4 eV per atom on average, and a compound carries its elements' errors in proportion.", "The states at the Fermi level are averaged over about 0.1 eV.", "The formation energy is relative to bcc Ba, fcc Pd (ferromagnetic in r²SCAN, unlike the real metal; the moments lower that metal by about 10 meV per Pd atom) and tetragonal In."], "values": {"formation_energy_eV_per_atom": -0.685, "energy_above_hull_meV_per_atom": 16, "cohesive_energy_eV_per_atom": 3.84, "band_gap_eV": 0.0, "states_at_fermi_level_per_eV_per_atom": 0.51, "unenhanced_sommerfeld_coefficient_mJ_per_K2_per_mol_of_atoms": 1.19, "density_g_per_cm3": 7.41, "volume_Å3_per_atom": 26.05, "magnetic_order": "none", "dimensions_of_bonding": 3, "is_polar": false, "nearest_neighbours_Å": {"Pd–In": 2.73, "Ba–Pd": 3.22}, "neighbours": {"Ba": "8 Pd (2 at 3.22 and 6 at 3.55 Å) and 6 In at 3.86 Å", "Pd": "3 In at 2.73 Å, 3 Pd at 2.84 Å and 4 Ba (1 at 3.22 and 3 at 3.55 Å)", "In": "6 Pd at 2.73 Å and 6 Ba at 3.86 Å [distorted icosahedron]"}, "lowest_mixture_of_other_formulas": [{"formula": "BaPd3In2", "space_group": "P6mm", "share_of_atoms": 0.5, "formation_energy_eV_per_atom": -0.707, "structure_is_from": "our own calculations"}, {"formula": "BaPd2", "space_group": "Fd-3m", "share_of_atoms": 0.25, "formation_energy_eV_per_atom": -0.648, "structure_is_from": "the Materials Project"}, {"formula": "BaPdIn", "space_group": "C2/m", "share_of_atoms": 0.25, "formation_energy_eV_per_atom": -0.687, "structure_is_from": "Alexandria"}], "energy_above_that_mixture_meV_per_atom": 2}, "structure": {"cell": {"a": 4.664, "c": 11.061}, "sites": [["Ba", "2c", "1/3", "2/3", 0.25], ["Pd", "4f", "1/3", "2/3", 0.541], ["In", "2a", 0, 0, 0]], "relaxed_in": "r²SCAN", "before_relaxation": {"source": "a calculated one from the Open Quantum Materials Database", "space_group": "P6_3/mmc", "cell": {"a": 4.701, "c": 11.019}, "sites": [["Ba", "2c", "1/3", "2/3", 0.25], ["Pd", "4f", "1/3", "2/3", 0.5446], ["In", "2a", 0, 0, 0]]}}, "notes_on_the_results": {"notes": ["The crystal lies 16 meV per atom above another structure of this formula, one from OQMD in space group Pmmn. That structure has a formation energy of −0.701 eV per atom and 26.0 Å³ per atom, and is listed with 8 atoms in its primitive cell. On its own mesh of k-points, that structure's gap is zero in r²SCAN.", "No lower state came from starting with parallel spins."]}, "run_times": {"relaxation_and_ground_state": ["The learned potential PET-MAD, first guess at the structure, which DFT may not use (8 atoms): 11 s on 4 vCPUs (Intel Xeon).", "r²SCAN single point, 5 runs (8 atoms): from 15 s (75 k-points, spin-polarised) to 41 s (605 k-points) on 4 vCPUs (Intel Xeon), summing to 2.0 min.", "r²SCAN relaxation (8 atoms, 256 k-points, 6 steps): 33 s on 4 vCPUs (Intel Xeon).", "r²SCAN single point with band energies (8 atoms, 324 k-points, bands at 104 k-points): 65 s on 4 vCPUs (Intel Xeon).", "Together these used 15 vCPU-minutes."]}}